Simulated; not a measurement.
{"formula": "YPd3Cu8", "space_group": "P3m1", "property": "plasma frequency and Fermi velocity", "method": {"name": "r²SCAN", "program": "The DFT code and BoltzTraP2 26.3.1", "known_error": "In our tests on 28 metals, its plasma frequencies missed the measured ones by 13% in the median and were mostly too high, most of all in the magnets Fe and FeSn, at 1.7 and 2.6 times the measured."}, "notes": ["BoltzTraP2 interpolated the bands from 348 irreducible k-points. The sums over the Fermi surface are at 300 K, without spin–orbit coupling. The plasma frequency is Drude's, unscreened. All electrons are taken to have one mean free path λ, which isn't calculated. Correlations that make electrons heavier are left out."], "values": {"plasma_frequency_eV": 3.92, "rms_fermi_velocity_1e5_m_per_s": 4.55, "resistivity_times_mean_free_path_1e-16_ohm_m2": 15.4, "lowest_plasma_frequency_eV": 3.35, "highest_plasma_frequency_eV": 4.17, "resistivity_times_mean_free_path_along_best_axis_1e-16_ohm_m2": 13.7, "resistivity_times_mean_free_path_along_worst_axis_1e-16_ohm_m2": 20.8}, "structure": {"cell": {"a": 4.867, "c": 7.905}, "sites": [["Y", "1a", 0, 0, 0], ["Pd", "1a", 0, 0, 0.3755], ["Pd", "1b", "1/3", "2/3", 0.4989], ["Pd", "1b", "1/3", "2/3", 0.862], ["Cu", "1c", "2/3", "1/3", 0.4318], ["Cu", "1c", "2/3", "1/3", 0.9318], ["Cu", "3d", 0.4965, 0.5035, 0.1936], ["Cu", "3d", 0.8353, 0.1647, 0.6744]], "relaxed_in": "r²SCAN", "starting_structure": "a calculated one from the Alexandria database"}, "ground_state": {"method": "r²SCAN", "program": "dft", "energy_above_hull_meV_per_atom": 93, "magnetic_order": "none"}, "notes_on_the_results": {"notes": ["The plasma frequency is 4.17 eV in the ab plane and 3.35 along c, with a root mean square of 3.92. On their own k-mesh, these sums have 0.38 states per eV and atom at the Fermi level.", "The resistivity times λ is 13.7 × 10⁻¹⁶ Ω m² in the ab plane and 20.8 along c, with a harmonic mean of 15.4."]}, "run_times": {"this_property": ["r²SCAN single point with band energies (12 atoms, 320 k-points, bands at 54 k-points): 44 s on 4 vCPUs (Intel Xeon).", "r²SCAN single point with band energies, 4 runs (12 atoms, 320 k-points): from 26 s (bands at 173 k-points) to 55 s (bands at 320 k-points) on 16 vCPUs (Intel Xeon), summing to 2.6 min.", "BoltzTraP2, band interpolation and Boltzmann transport, 3 runs (12 atoms, 6 bands): from 5 s (54 irreducible k-points) to 7 s (173 irreducible k-points) on 4 vCPUs (AMD EPYC), summing to 18 s.", "Together these used 45 vCPU-minutes."]}}